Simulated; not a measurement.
{"formula": "Ba2Sn", "space_group": "Fm-3m", "property": "effective masses", "method": {"name": "r²SCAN without spin–orbit coupling or phonons, as the bare bands' conductivity masses, averaged over each edge's carriers at 300 K", "program": "The DFT code and BoltzTraP2 26.3.1", "known_error": "In our tests against HSE06 with spin–orbit coupling, r²SCAN's mean masses were 8% off for the electrons of 12 semiconductors and 13% off for the holes of nine, which were mostly too light."}, "notes": ["The distance to the next band is the least at one k-point, among the states within 0.1 eV of the edge.", "Spin–orbit coupling on its heavy atoms can change the masses markedly.", "Spin–orbit coupling splits a degenerate valence top, and in our tests on nine cubic crystals made the holes' density-of-states mass 1.8 times lighter."], "caution": "The crystal's structure or ground state is in some doubt; see the notes after the results.", "structure": {"cell": {"a": 8.425}, "sites": [["Ba", "8c", 0.25, 0.25, 0.25], ["Sn", "4a", 0, 0, 0]], "relaxed_in": "r²SCAN", "starting_structure": "a calculated one from the Alexandria database"}, "values": {"electron_mass_mₑ": 1.1, "electron_density_of_states_mass_mₑ": 3.6, "effective_density_of_conduction_states_at_300_K_per_cm3": 1.7e+20, "conduction_bottom_at": "X", "distance_to_the_next_conduction_band_eV": 0.86, "hole_mass_mₑ": 1.0, "hole_density_of_states_mass_mₑ": 4.5, "effective_density_of_valence_states_at_300_K_per_cm3": 2.4e+20, "valence_top_at": "X", "distance_to_the_next_valence_band_eV": 0.0}, "ground_state": {"method": "r²SCAN", "program": "dft", "energy_above_hull_meV_per_atom": 44, "magnetic_order": "none"}, "notes_on_the_results": {"notes": ["Two bands meet at the valence top, to within 5 meV.", "The remaining notes are on the crystal's structure and ground state.", "The crystal lies 44 meV per atom above another structure of this formula, one from the Materials Project in space group Pnma.", "In r²SCAN, a gap as narrow as this crystal's is often half the real one, or less."]}, "run_times": {"this_property": ["r²SCAN single point with band energies, 6 runs (3 atoms, 6×6×6 k-mesh): from 7 s (bands at 20 k-points) to 15 s (bands at 320 k-points) on 4 vCPUs (AMD EPYC), summing to 59 s.", "BoltzTraP2, band interpolation and Boltzmann transport (3 atoms, 3 bands, 308 irreducible k-points): 8 s on 4 vCPUs (AMD EPYC).", "Together these used 4.5 vCPU-minutes."]}}